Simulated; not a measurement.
{"formula": "CuPtCl4", "space_group": "C2/c", "property": "refractive index and optical absorption", "method": {"name": "r²SCAN+rVV10 by independent particles, moved to HSE06's gap, without excitons, local fields, phonons or spin–orbit coupling", "program": "dft", "known_error": "We have no test on magnets, and in our tests on 54 other crystals with direct gaps over 1.2 eV, it missed the refractive index measured below the gap by 3% on average."}, "notes": ["Spin–orbit coupling, which is left out, may change the gap and this spectrum.", "The onsets share the error of HSE06's gap. In our tests on 44 magnetic insulators of 3d metals, HSE06 missed the measured gap, mostly an edge of absorption, by 0.7 eV on average, and was usually too wide.", "The remaining notes are on the crystal's structure and ground state.", "r²SCAN binds monovalent Cu in halides too weakly against divalent Cu and the metal, by 0.3 to 0.5 eV for each Cu atom in our tests against measurement. So it makes the real CuCl, CuBr and CuI unstable, and halides with less Cu too stable.", "The ground state's two gaps alone don't show whether spin–orbit coupling has inverted the bands.", "Without a U, the gap in r²SCAN+rVV10 of a compound with moments on an open d shell can be several times too narrow.", "r²SCAN+rVV10 can choose the wrong magnetic order, or give one to a crystal that really has none."], "caution": "Some of these results are doubtful; see the notes after them.", "values": {"refractive_index_at_long_wavelengths": 2.32, "electronic_permittivity": 5.39, "refractive_index_at_589_nm": 2.09, "refractive_index_at_589_nm_by_polarisation": {"at 13° from c": 1.77, "at 21° from a": 2.24, "along b": 2.25}, "birefringence_at_long_wavelengths": 0.154, "birefringence_at_589_nm": 0.486, "abbe_number": null, "onset_of_direct_absorption_at_1_per_μm_eV": 1.65, "onset_above_band_gap_eV": 0.03, "onset_of_direct_absorption_at_10_per_μm_eV": 1.77, "direct_absorption_at_589_nm_per_μm": 19, "efficiency_of_an_ideal_solar_cell_0.5_μm_thick_by_direct_absorption_percent": 28.8}, "structure": {"cell": {"a": 9.137, "b": 8.261, "c": 7.42, "beta": 97.52}, "sites": [["Cu", "4e", 0, -0.0063, 0.25], ["Pt", "4c", 0.25, 0.25, 0], ["Cl", "8f", 0.0027, 0.2114, 0.0106], ["Cl", "8f", 0.2475, 0.0257, 0.8152]], "relaxed_in": "r²SCAN+rVV10", "starting_structure": "a calculated one from the Alexandria database"}, "ground_state": {"method": "r²SCAN+rVV10", "program": "dft", "energy_above_hull_meV_per_atom": 60, "magnetic_order": "antiferromagnetic"}, "notes_on_the_results": {"notes": ["Every transition is moved up by 1.43 eV, which makes the least direct gap 1.65 eV, as in HSE06. The band gap in HSE06 is 1.62 eV, and without phonons nothing is absorbed between the two.", "The transition across r²SCAN+rVV10's least direct gap is forbidden or nearly so: its Kane energy 2|p|²/m is under 0.01 eV. No transition at that point up to 3.0 eV higher has a mean Kane energy of 1 eV.", "The polarisations' onsets lie close together: their spread, from where one reaches 1 per μm to where all do, is 0.06 eV.", "Up to 9 eV, the mean ε₂, smoothed by 0.1 eV, has 5 peaks, of which the lowest in energy and the most prominent are 5.1 at 1.9 eV, 7.5 at 4.3 eV, 3.5 at 6.6 eV and 4.1 at 8.3 eV.", "Light of 589 nm lies above the direct gap, so the index there is the real part of a complex one, which we haven't tested and which can change fast with the wavelength. The mean index doesn't rise from 656 nm to 486, where it is 2.57 and 1.65, so it has no Abbe number.", "Sunlight (AM1.5G) offers 24.9 mA/cm² above the band gap of 1.62 eV, of which a film 500 nm thick on a mirror, with no reflection at its front, absorbs 23.7. With only the radiative loss of a perfect absorber with that gap, a film's efficiency would be 28.8%. That is as uncertain as the absorption near the edge.", "The shift exceeds the gap that it corrects, so the strength of the absorption near the edge is uncertain. Where that absorption is strong, the index is uncertain too, even at long wavelengths. In a magnet one shift for all transitions is crude, and those within an ion's own shell, which colour many such crystals, are missing. If p, d or f levels of Pt form a band edge, spin–orbit coupling mixes them, which can brighten a weak or forbidden transition, though not one that parity forbids.", "The remaining notes are on the crystal's structure and ground state.", "The crystal's relaxation moved far from the starting structure."]}, "run_times": {"this_property": ["HSE06 single point with band energies (24 atoms, 18 k-points, bands at 8 k-points, spin-polarised): 2.1 min on 16 vCPUs (Intel Xeon).", "r²SCAN+rVV10 single point with independent-particle optics (24 atoms, 160 k-points, 80-point k-mesh for the optics, 253 bands, k·p interpolation between the k-points, spin-polarised): 3.8 min on 16 vCPUs (Intel Xeon).", "r²SCAN+rVV10 single point with independent-particle optics (24 atoms, 160 k-points, 1 k-point for the optics, 50 empty bands, spin-polarised): 3.8 min on 16 vCPUs (Intel Xeon).", "Together these used 2.6 vCPU-hours."]}}